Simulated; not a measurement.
{"formula": "ScBi2", "space_group": "I4/mmm", "property": "Bader charges", "method": {"name": "r²SCAN+rVV10, with Bader's analysis of the density", "program": "our DFT code", "known_error": "In our tests on over 100 crystals, our DFT code's and VASP's mean charges of an element differed by 0.01 e in the median, and by about 0.3 e at most, in perchlorates, where our DFT code's match a calculation with all the electrons."}, "notes": ["A Bader charge is not an oxidation state: in a salt it's usually smaller, and in an alloy it also counts how the atoms share the space.", "Our own script averages the atoms' charges, and gives any maximum of the density on a bond between two like atoms of a non-metal or metalloid to those atoms.", "Electrons between the atoms, as in an electride, count as an atom's unless the density has a maximum there.", "The values leave out spin–orbit coupling."], "values": {"mean_charges_e": {"Sc": 1.47, "Bi": -0.73}, "mean_basin_volumes_Å3": {"Sc": 13.2, "Bi": 35.0}}, "structure": {"cell": {"a": 3.882, "c": 11.04}, "sites": [["Sc", "2a", 0, 0, 0], ["Bi", "4e", 0, 0, 0.3608]], "relaxed_in": "r²SCAN+rVV10", "starting_structure": "a calculated one from the Alexandria database"}, "ground_state": {"method": "r²SCAN+rVV10", "program": "our DFT code", "energy_above_hull_meV_per_atom": 134, "magnetic_order": "none"}, "run_times": {"this_property": ["Our DFT code, r²SCAN+rVV10 single point with Bader charges (3 atoms, 2,700 k-points): 16 s on 4 vCPUs (Intel Xeon)."]}}